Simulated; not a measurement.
{"formula": "NaAgCl4", "space_group": "P2_1/c", "property": "band gap", "method": {"name": "HSE06, without phonons or spin–orbit coupling, but for the values that name the coupling", "program": "dft", "known_error": "In our one test on a compound with trivalent Cu, Ag or Au, the mixed-valent AgO, HSE06's gap was a few tenths of an eV narrower than the measured one, though it often overstates other metals' gaps between d levels."}, "notes": ["Coordinates of k are in the reciprocal axes of the conventional cell."], "structure": {"cell": {"a": 6.614, "b": 4.043, "c": 12.846, "beta": 122.64}, "sites": [["Na", "2a", 0, 0, 0], ["Ag", "2d", 0.5, 0, 0.5], ["Cl", "4e", 0.0837, 0.002, 0.381], ["Cl", "4e", 0.4925, 0.6461, 0.6412]], "relaxed_in": "r²SCAN+rVV10", "starting_structure": "a calculated one from the Alexandria database"}, "values": {"band_gap_eV": 1.89, "gap_type": "direct", "valence_top_at": "zone-boundary point k = (0.5, 0, −1)", "conduction_bottom_at": "zone-boundary point k = (0.5, 0, −1)", "least_direct_gap_eV": 1.89, "band_gap_with_spin_orbit_eV": 1.89}, "ground_state": {"method": "r²SCAN+rVV10", "program": "dft", "energy_above_hull_meV_per_atom": 17, "band_gap_eV": 1.0, "magnetic_order": "none"}, "notes_on_the_results": {"notes": ["Spin–orbit coupling doesn't change the gap in r²SCAN on this structure, and so is taken not to change HSE06's.", "In hindsight, the test on AgO probably shows no error of HSE06's."]}, "run_times": {"this_property": ["HSE06 single point with band energies (12 atoms, 72 k-points, bands at 6 k-points): 43 s on 16 vCPUs (Intel Xeon).", "r²SCAN single point, 2 runs (12 atoms): 7 s (36 k-points) and 10 s (144 k-points) on 4 vCPUs.", "r²SCAN single point with band energies, 3 runs (12 atoms, 36 k-points): from 8 s (bands at 9 k-points) to 17 s (bands at 16 k-points) on 4 vCPUs (Intel Xeon), summing to 40 s.", "r²SCAN+SOC single point with band energies (12 atoms, 36 k-points, with a search for the band edges over many further k-points): 9 s on 16 vCPUs (AMD EPYC).", "Together these used 18 vCPU-minutes.", "Of these, the runs added for a study of the band edges with spin–orbit coupling (methods run: r²SCAN, r²SCAN+SOC) used 6.2 vCPU-minutes.", "A calculation may also rest on runs that weren't added for it."]}}